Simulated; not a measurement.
{"formula": "CsBiF4", "space_group": "Cmcm", "property": "band gap", "method": {"name": "HSE06, without phonons or spin–orbit coupling, but for the values that name the coupling", "program": "dft", "known_error": "In our tests on 56 compounds of Tl, Pb or Bi, HSE06 without spin–orbit coupling missed the measured gap by 0.5 eV on average, and was usually too wide."}, "notes": ["The change that spin–orbit coupling makes to the gap is from HSE06 made self-consistent with it.", "In our tests on 16 gaps under 4 eV, HSE06 with the coupling was 0.2 eV narrower than measured on average, and it can be 1 eV narrower in an ionic crystal.", "Coordinates of k are in the reciprocal axes of the conventional cell."], "values": {"band_gap_eV": 4.66, "gap_type": "direct", "valence_top_at": "zone-boundary point k = (0.5, 0.5, 0)", "conduction_bottom_at": "zone-boundary point k = (0.5, 0.5, 0)", "least_direct_gap_eV": 4.66, "band_gap_with_spin_orbit_eV": 3.63, "least_direct_gap_with_spin_orbit_eV": 3.63}, "structure": {"cell": {"a": 4.571, "b": 17.946, "c": 6.974}, "sites": [["Cs", "4c", 0, 0.3232, 0.25], ["Bi", "4c", 0, 0.0874, 0.25], ["F", "4a", 0, 0, 0], ["F", "4c", 0, 0.599, 0.25], ["F", "8f", 0, 0.1749, 0.0361]], "relaxed_in": "r²SCAN", "starting_structure": "a calculated one from the Alexandria database"}, "ground_state": {"method": "r²SCAN", "program": "dft", "energy_above_hull_meV_per_atom": 43, "band_gap_eV": 3.96, "band_gap_with_spin_orbit_eV": 2.94, "magnetic_order": "none"}, "notes_on_the_results": {"notes": ["The remaining notes are on the crystal's structure and ground state.", "The crystal lies 43 meV per atom above another structure of this formula, one built by analogy with a form of TlSbF₄, in space group P2_1/c."]}, "run_times": {"this_property": ["HSE06 single point with band energies (12 atoms, 36 k-points, bands at 1 k-point): 9 s on 16 vCPUs (AMD EPYC).", "HSE06 single point (12 atoms, 36 k-points): 7 s on 16 vCPUs (AMD EPYC).", "HSE06+SOC single point (12 atoms, 36 k-points): 51 s on 16 vCPUs (AMD EPYC).", "Together these used 18 vCPU-minutes."]}}